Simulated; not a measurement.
{"formula": "NbFeRuSn", "space_group": "F-43m", "property": "optical response and colour of a metal", "method": {"name": "r²SCAN", "program": "dft", "known_error": "In our tests on 21 metals, its reflectance near 633 nm missed the measured one by 4 percentage points in the median, but by 19 to 28 in copper, TiN and AuAl₂, and in an earlier test by 38 in VN."}, "notes": ["The spectrum is that of independent particles, without local fields or spin–orbit coupling. The free electrons' damping isn't calculated, but taken as 0.1 eV. The transitions between bands are smeared by 0.1 eV, and their lifetimes, which would smooth peaks and dips, are left out.", "A reflectance is a flat surface's at normal incidence, and the colour is that of its mirror reflection in daylight. They and ε are means over polarisations. The film is free-standing and has that mean ε, and the sunlight is AM1.5G. The sphere is far smaller than the wavelength, and a value for a range is a mean over photon energy. The dip is the lowest clear local minimum from 390 to 750 nm, and its place is only rough.", "These are the figures of the magnetic order that is given, and can change much with that order. The plasma energy and colour can be far off if the moments are false. Its magnetic order, with its orbitals, has less symmetry than the structure, and so adds to any difference between polarisations. Domains, or warmth, would average that part out.", "The lowest plasmon is taken as the first energy at which ε₁ rises through zero with an ε₂ under 2, or under 5 if that zero is sharp. The strongest peak of energy loss can lie far higher. Over 8 eV ε₁ often grazes zero, so the plasmon can be many eV wide, and another zero could have counted. Its energy hasn't been tested against measurement.", "The remaining notes are on the crystal's structure and ground state.", "r²SCAN puts the magnetic metals Cr, Fe and Co too low in energy beside many of their compounds, so one that has been made can seem unstable, most of all where that element is among its competing phases.", "r²SCAN can give a metal moments that are too large, or that the real one lacks, and can choose the wrong order."], "caution": "The crystal's structure or ground state is in some doubt; see the notes after the results.", "structure": {"cell": {"a": 6.3}, "sites": [["Nb", "4a", 0, 0, 0], ["Fe", "4c", 0.25, 0.25, 0.25], ["Ru", "4d", 0.75, 0.75, 0.75], ["Sn", "4b", 0.5, 0.5, 0.5]], "relaxed_in": "r²SCAN", "starting_structure": "a calculated one from the Open Quantum Materials Database"}, "values": {"unscreened_plasma_energy_of_free_electrons_eV": 2.48, "lowest_plasmon_eV": 20.1, "interband_onset_eV": null, "reflectance_percent": {"450 nm": 54, "550 nm": 50, "633 nm": 53, "650 nm": 53}, "permittivity_at_633_nm": {"ε1": 12, "ε2": 25}, "dip_in_reflectance": {"wavelength_nm": 560, "reflectance_percent": 50}, "interband_ε2": {"0.5 eV": 55, "0.75 eV": 31, "1 eV": 21, "1.25 eV": 28, "1.5 eV": 24, "2 eV": 24, "3 eV": 25, "5 eV": 11}, "colour_CIELAB": {"L*": 77, "a*": 2, "b*": -3, "C*": 3}, "sunlight_absorbed_by_an_opaque_piece_percent": 47, "daylight_through_a_10_nm_film_percent": 19, "width_of_hyperbolic_range_eV": null, "absorption_of_a_small_sphere_in_water_um2_per_um3": {"400 to 700 nm": 8.2, "700 to 1350 nm": 3.6}, "mean_interband_ε2_from_800_to_2500_nm": 29}, "ground_state": {"method": "r²SCAN", "program": "dft", "energy_above_hull_meV_per_atom": 74, "magnetic_order": "antiferromagnetic"}, "notes_on_the_results": {"notes": ["The free electrons' plasma energy is 2.48 eV (2.5 along a, 2.5 along b and 2.4 along c). The mean ε₁ first rises through zero at 0.26 eV, but with an ε₂ of 74 that is too damped to count as a plasmon. The lowest zero that is sharp, or has little loss, is the plasmon at 20.10 eV.", "Up to 8 eV, the mean ε₂ of the transitions between bands has a local peak of 60 at 0.4 eV. It is already over 1 at 0.3 eV, the lowest energy that is looked at, so no onset is given. A clear window, in which it stays under 1 just above the plasmon, is looked for only where the plasmon lies under 5 eV.", "The absorption of a small sphere of it in water has no strong, clear peak between 0.5 and 5 eV, but rises to 48 μm² per μm³ by 5 eV. The sphere's plasmon needs ε₁ near −3.5 and a small ε₂.", "From 0.52 eV to 0.68 eV, ε₁ is negative for one polarisation and positive for another, and that is the widest of several such stretches. But to count as hyperbolic it has to be larger in size than ε₂ in both, and no such range is 0.05 eV wide. Within that stretch it comes nearest at 0.60 eV, where ε is −8.0 + 50i along c and 8.6 + 39i along b.", "The order of its spins splits polarisations that the structure makes alike, so its contrast between polarisations and any hyperbolic range may owe something to that order, and aren't given as values.", "The remaining notes are on the crystal's structure and ground state.", "In its magnetic order, a distortion strains the crystal by up to 1.3%, which is averaged out in the structure that is given."]}, "run_times": {"this_property": ["r²SCAN single point with independent-particle optics (8 atoms, 720 k-points, 180-point k-mesh for the optics, 129 bands, k·p interpolation between the k-points, spin-polarised): 3.9 min on 4 vCPUs (Intel Xeon)."]}}